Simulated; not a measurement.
{"formula": "Ca3Au4Al4", "space_group": "Immm", "property": "relaxed structure and formation energy", "method": {"name": "r²SCAN", "program": "our DFT code", "known_error": "On alloys and other crystals with few anions or none in our tests, it missed measured formation enthalpies by 0.05 eV per atom and volumes by 1.5% on average. Its competing phases and elements may have used one too. Put on one zero, their energies agreed within 0.13 meV per atom in nine of ten, but about one magnetic run in fifty ended in another state."}, "notes": ["A learned potential took the relaxation's first steps, and DFT finished it. No distortion of lower symmetry was looked for, except any that an order of spins or orbitals brings, so the crystal may be unstable against one.", "The values with spin–orbit coupling rest on a further run, with no atom moved. All the others leave it out. In our tests on six compounds, our DFT code and VASP differed by 0.01 eV per atom on average in the coupling's effect on the formation energy.", "The hull is built from a list of measured and predicted phases of these elements, in the same method. Most of those were relaxed by a learned potential and then loosely by DFT, which in a few left the potential's cell as it was.", "In our tests the cohesive energies of 22 transition metals missed by 0.4 eV per atom on average, and a compound carries its elements' errors in proportion.", "The states at the Fermi level are averaged over about 0.1 eV.", "A label such as Ca1 counts that element's sites, in the structure's order.", "The formation energy is relative to fcc Ca, fcc Au and fcc Al.", "Our list of phases has no other structure of this formula, so none was compared."], "structure": {"cell": {"a": 4.288, "b": 7.291, "c": 14.435}, "sites": [["Ca", "2a", 0, 0, 0], ["Ca", "4j", 0.5, 0, 0.3788], ["Au", "4h", 0, 0.2069, 0.5], ["Au", "4i", 0, 0, 0.2188], ["Al", "8l", 0, 0.3058, 0.3231]], "relaxed_in": "r²SCAN", "before_relaxation": {"source": "a calculated one from the Alexandria database", "space_group": "Immm", "cell": {"a": 4.351, "b": 7.293, "c": 14.543}, "sites": [["Ca", "2a", 0, 0, 0], ["Ca", "4j", 0.5, 0, 0.3782], ["Au", "4h", 0, 0.2062, 0.5], ["Au", "4i", 0, 0, 0.2186], ["Al", "8l", 0, 0.3066, 0.324]]}}, "values": {"formation_energy_eV_per_atom": -0.736, "energy_above_hull_meV_per_atom": 0, "cohesive_energy_eV_per_atom": 3.86, "band_gap_eV": 0.0, "states_at_fermi_level_per_eV_per_atom": 0.42, "unenhanced_sommerfeld_coefficient_mJ_per_K2_per_mol_of_atoms": 0.98, "density_g_per_cm3": 7.48, "volume_Å3_per_atom": 20.51, "magnetic_order": "none", "formation_energy_with_spin_orbit_eV_per_atom": -0.762, "band_gap_with_spin_orbit_eV": 0.0, "states_at_fermi_level_with_spin_orbit_per_eV_per_atom": 0.44, "dimensions_of_bonding": 3, "is_polar": false, "nearest_neighbours_Å": {"Au–Al": 2.64, "Ca–Au": 3.03}, "neighbours": {"Ca1": "6 Au (4 at 3.03 and 2 at 3.16 Å)", "Ca2": "6 Au at 3.15 Å, 6 Al (4 at 3.20 and 2 at 3.24 Å) and 1 Ca at 3.50 Å", "Au1": "2 Al at 2.65 Å (148° apart), 1 Au at 3.02 Å and 6 Ca (2 at 3.03 and 4 at 3.15 Å)", "Au2": "6 Al (4 at 2.64 and 2 at 2.69 Å) and 3 Ca (2 at 3.15 and 1 at 3.16 Å)", "Al": "4 Au (2 at 2.64, 1 at 2.65 and 1 at 2.69 Å), 3 Al (1 at 2.83 and 2 at 3.12 Å) and 3 Ca (2 at 3.20 and 1 at 3.24 Å)"}, "lowest_mixture_of_other_formulas": [{"formula": "Ca2Au3Al4", "space_group": "Pnma", "share_of_atoms": 0.409, "formation_energy_eV_per_atom": -0.687, "structure_is_by_analogy": true}, {"formula": "Ca2Au3Al2", "space_group": "Cmcm", "share_of_atoms": 0.318, "formation_energy_eV_per_atom": -0.752, "structure_is_by_analogy": true}, {"formula": "CaAuAl", "space_group": "Pnma", "share_of_atoms": 0.273, "formation_energy_eV_per_atom": -0.752, "structure_is_from": "the Materials Project"}], "energy_above_that_mixture_meV_per_atom": -11}, "notes_on_the_results": {"notes": ["The relaxed crystal is itself among the listed phases, one from Alexandria.", "No lower state came from starting with parallel spins."]}, "run_times": {"relaxation_and_ground_state": ["The learned potential PET-MAD, first guess at the structure, which DFT may not use (11 atoms): 15 s on 4 vCPUs (AMD EPYC).", "Our DFT code, r²SCAN single point, 4 runs (11 atoms): from 9 s (135 k-points, light settings) to 19 s (135 k-points, spin-polarised, light settings) on 4 vCPUs (AMD EPYC), summing to 57 s.", "Our DFT code, r²SCAN single point (11 atoms, 432 k-points): 11 s on 16 vCPUs (AMD EPYC).", "Our DFT code, r²SCAN relaxation (11 atoms, 192 k-points, 4 steps): 10 s on 16 vCPUs (AMD EPYC).", "Our DFT code, r²SCAN single point with band energies (11 atoms, 192 k-points, bands at 171 k-points): 12 s on 16 vCPUs (AMD EPYC).", "Our DFT code, r²SCAN single point with density of states (11 atoms, 80 k-points, 640-point k-mesh for the density of states): 11 s on 16 vCPUs (AMD EPYC).", "Our DFT code, r²SCAN+SOC single point with density of states (11 atoms, 80 k-points, 640-point k-mesh for the density of states): 36 s on 16 vCPUs (AMD EPYC).", "Together these used 26 vCPU-minutes."]}}